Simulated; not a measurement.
{"formula": "Ho4Si2O7S3", "space_group": "I4_1/amd", "property": "refractive index and optical absorption", "method": {"name": "r²SCAN by independent particles, moved to HSE06's gap, without excitons, local fields, phonons or spin–orbit coupling", "program": "our DFT code", "known_error": "We have no test with 4f electrons held in the core, and in our tests on 54 other crystals with direct gaps over 1.2 eV, it missed the refractive index measured below the gap by 3% on average."}, "notes": ["The 4f electrons of Ho are held in the core, so every transition from or to them is missing, and the real crystal can absorb light below these onsets.", "The onsets share the error of HSE06's gap. In our tests on six semiconductors with 4f electrons in the core, HSE06's gap was narrower than the measured one, mostly an edge of absorption, by 0.35 eV on average and by up to 0.6.", "The remaining notes are on the crystal's structure and ground state.", "Ho is calculated as trivalent, with its 4f electrons held in the core, so their moment and levels are left out. Its PAW file is pslibrary's, regenerated with an added f projector that was set by agreement with VASP.", "The gap in r²SCAN is usually too narrow, but the 4f levels that are left out, above all Pr's and Tb's, can really lie inside a wide gap, and make the real one narrower still."], "values": {"refractive_index_at_long_wavelengths": 2.16, "electronic_permittivity": 4.67, "refractive_index_at_589_nm": 2.23, "birefringence_at_long_wavelengths": 0.005, "birefringence_at_589_nm": 0.008, "abbe_number": 23, "onset_of_direct_absorption_at_1_per_μm_eV": 3.97, "onset_above_band_gap_eV": 0.35, "onset_of_direct_absorption_at_10_per_μm_eV": 4.47, "direct_absorption_at_589_nm_per_μm": 0, "efficiency_of_an_ideal_solar_cell_0.5_μm_thick_by_direct_absorption_percent": 0.1}, "structure": {"origin_choice": 2, "cell": {"a": 11.603, "c": 13.541}, "sites": [["Ho", "16g", 0.1723, 0.4223, 0.875], ["Ho", "16h", 0, 0.0135, 0.3406], ["Si", "16h", 0, 0.1246, 0.0959], ["O", "8e", 0, 0.25, 0.1488], ["O", "16h", 0, 0.0166, 0.1737], ["O", "32i", 0.1234, 0.1087, 0.0413], ["S", "4a", 0, 0.75, 0.125], ["S", "4b", 0, 0.25, 0.375], ["S", "16f", 0.3539, 0, 0]], "relaxed_in": "r²SCAN", "starting_structure": "a measured one from the Crystallography Open Database"}, "ground_state": {"method": "r²SCAN", "program": "our DFT code", "energy_above_hull_meV_per_atom": 0, "magnetic_order_without_4f_moments": "none"}, "notes_on_the_results": {"notes": ["Every transition is moved up by 0.55 eV, which makes the least direct gap 3.62 eV, as in HSE06. That is also its band gap.", "The transition across r²SCAN's least direct gap, at Γ, is forbidden or nearly so: its Kane energy 2|p|²/m is under 0.01 eV. The first transition at that point whose mean Kane energy is 1 eV or more lies 0.90 eV higher.", "Direct absorption that is under 1 per μm, but can still matter in a thick piece, begins at the least direct gap of 3.62 eV.", "Some polarisation reaches 1 per μm at 3.90 eV, and at 4.16 eV all of them do, a spread of 0.26 eV. By axis, it is first reached at 4.16 eV across c and 3.90 eV along c.", "Up to 11 eV, the mean ε₂, smoothed by 0.1 eV, has a peak of 6.2 at 6.5 eV."]}, "run_times": {"this_property": ["Our DFT code, HSE06 single point with band energies (64 atoms, 2×2×2 k-mesh, bands at 2 k-points): 5.1 min on 32 vCPUs (AMD EPYC).", "Our DFT code, r²SCAN single point with independent-particle optics (64 atoms, 3×3×3 k-mesh, 497 bands, k·p interpolation between the k-points): 1.7 min on 16 vCPUs (AMD EPYC).", "Our DFT code, r²SCAN single point with independent-particle optics (64 atoms, 3×3×3 k-mesh, 1 k-point for the optics, 180 empty bands): 45 s on 16 vCPUs (AMD EPYC).", "Together these used 3.4 vCPU-hours."]}}